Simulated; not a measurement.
{"formula": "Li4Tb3ErS8", "space_group": "R-3m", "property": "effective masses", "method": {"name": "r²SCAN without spin–orbit coupling or phonons, as the bare bands' conductivity masses, averaged over each edge's carriers at 300 K", "program": "Our DFT code and BoltzTraP2 26.3.1", "known_error": "We have no test with 4f electrons in the core, and in our tests against HSE06 with spin–orbit coupling, r²SCAN's mean masses were 8% off for the electrons of 12 semiconductors and 13% off for the holes of nine, which were mostly too light."}, "notes": ["A carrier's mass is the harmonic mean over directions.", "The distance to the next band is the least at one k-point, among the states within 0.1 eV of the edge.", "Real 4f levels, which are left out, can lie within the gap, and then take the place of a band edge.", "The calculated cell is nearly 4 copies of a smaller one. That folds the bands, so the next band can be the same one, brought from another wavevector.", "The remaining notes are on the crystal's structure and ground state.", "Tb and Er are calculated as trivalent, with their 4f electrons held in the core, so those moments and levels are left out. Their PAW files are pslibrary's, regenerated with an added f projector that was set by agreement with VASP.", "The gap in r²SCAN is usually too narrow, but the 4f levels that are left out, above all Pr's and Tb's, can really lie inside a wide gap, and make the real one narrower still."], "values": {"electron_mass_mₑ": 0.53, "electron_masses_by_direction_mₑ": {"in the ab plane": 0.49, "along c": 0.61}, "electron_density_of_states_mass_mₑ": 0.83, "effective_density_of_conduction_states_at_300_K_per_cm3": 1.9e+19, "distance_to_the_next_conduction_band_eV": 0.02, "hole_mass_mₑ": 0.96, "hole_masses_by_direction_mₑ": {"in the ab plane": 2.2, "along c": 0.45}, "hole_density_of_states_mass_mₑ": 2.7, "effective_density_of_valence_states_at_300_K_per_cm3": 1.1e+20, "distance_to_the_next_valence_band_eV": 0.06}, "structure": {"cell": {"a": 7.819, "c": 18.518}, "sites": [["Li", "3a", 0, 0, 0], ["Li", "9e", 0.5, 0, 0], ["Tb", "9d", 0.5, 0, 0.5], ["Er", "3b", 0, 0, 0.5], ["S", "6c", 0, 0, 0.2503], ["S", "18h", 0.165, 0.835, 0.5831]], "relaxed_in": "r²SCAN", "starting_structure": "a calculated one from the Alexandria database"}, "ground_state": {"method": "r²SCAN", "program": "our DFT code", "energy_above_hull_meV_per_atom": 1, "magnetic_order_without_4f_moments": "none"}, "run_times": {"this_property": ["Our DFT code, r²SCAN single point with band energies, 2 runs (16 atoms, 3×3×3 k-mesh): 6 s (bands at 1 k-point) and 12 s (bands at 28 k-points) on 4 vCPUs (Intel Xeon).", "Our DFT code, r²SCAN single point with band energies, 5 runs (16 atoms, 3×3×3 k-mesh): from 11 s (bands at 132 k-points) to 18 s (bands at 320 k-points) on 16 vCPUs (Intel Xeon), summing to 83 s.", "BoltzTraP2, band interpolation and Boltzmann transport (16 atoms, 6 bands, 527 irreducible k-points): 21 s on 4 vCPUs (AMD EPYC).", "Together these used 25 vCPU-minutes."]}}